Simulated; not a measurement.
{"formula": "SiC", "crystal": "3C-SiC", "space_group": "F-43m", "property": "how much a point defect lowers the lattice thermal conductivity", "of": {"defect": "K on Si's site", "site": "4a (0, 0, 0)", "charge": 1, "unpaired_electrons": 2, "guest's_distance_from_that_site_in_r²SCAN_Å": 0.02, "masses_amu": {"K": 39.1, "Si": 28.1}, "1e20_per_cm3_as_percent_of_the_atoms": 0.1}, "series": ["Defects on Si's site in 3C-SiC, at a charge of +1, as scatterers of heat", "K on Si's site in 3C-SiC, at each charge, as a scatterer of heat", "K on Si's site in different crystals, at a charge of +1, as a scatterer of heat"], "method": {"programs": "VASP 6.6.1 for the forces, phono3py 4.13 for three-phonon scattering and the Boltzmann equation, FourPhonon 1.3 for four-phonon scattering, and our own scripts for the sum over the three lowest branches, isotope scattering (by Tamura's formula), relaxations, force constants and T-matrix", "steps": ["The defect's spin and starting structure were taken from a separate search of ours in VASP, among several structures. By that search's energies in r²SCAN, set against HSE06's band edges, this is its stable charge for Fermi levels from 0 to 1.5 eV above the valence-band top, in a gap of 2.23 eV.", "It was relaxed in r²SCAN in supercells of 64 and 216 sites, and from r²SCAN's structure in HSE06 and in PBEsol in 64, each at that method's own lattice constants, in a uniform background charge, with its spin held. Since one k-point can distort a defect in the small supercell, r²SCAN relaxed it there with 4 symmetric ones, and the force that one alone then leaves was taken out of the other two methods' relaxations. Its distances and stretching constants are given for the large supercell in r²SCAN, and for the small one in the other two. ", "In each of those, force constants were calculated for the guest and its first neighbours, and for any far-moved or spin-bearing atoms and their neighbours, by moves of ±0.02 Å, with symmetry used for equivalent atoms. HSE06 and PBEsol take the change from the small supercell to the large one from r²SCAN. Further out, to about 8 Å, the change in the force constants comes from the defect's strain and the pure crystal's third-order constants.", "Each phonon's rate of scattering is the T-matrix's, which holds to all orders for one defect in an endless crystal (after Mingo and others, 2010). It's averaged over the defect's orientations, multiplied by the concentration, and added to the phonon's other rates. A rate that is given for a frequency is a weighted mean over the phonons within about 12% of it, each scaled to it as the fourth power (or within about 20% and as the square, for the pure crystal's). So near a sharp resonance it can be far from the rate at that very frequency. Mass and bonds interfere, so their separate parts don't add up to the whole. A resonance here is a frequency at which one scattering channel's phase shift rises through an odd multiple of π/2, where that channel scatters as strongly as it can. It may be sharp or very broad, and is counted only if the shift goes on by at least 0.1π before it falls back. The shifts are found with the crystal's spectrum smoothed over about 0.2% of its highest frequency, so a resonance that needs a sharper feature of that spectrum, such as a flat band's edge, isn't counted. In 200 tests on coarser grids of frequencies and wavevectors, 96% gave the same result within 3%. In the others the lowest resonance moved by up to 60%, or was found on only one grid.", "The pure crystal was relaxed in each method, at 0 K and with no thermal expansion. HSE06's was relaxed in r²SCAN with the hybrid's change in the forces and stress added, as found in a supercell of 64 atoms.", "Its harmonic force constants come from moving each atom by ±0.02 Å, in r²SCAN in a supercell of 216 atoms. HSE06's and PBEsol's are those, plus the method's own difference from r²SCAN in 64 atoms. Each supercell has one k-point, away from Γ, and a cutoff of 420 eV. The dipoles' long-range part has VASP's Born charges in PBEsol, and the electronic permittivity in r²SCAN from our DFT code. It's multiplied by 1.02 in HSE06 and 0.92 in PBEsol, as fitted to their distant force constants.", "Its third- and fourth-order constants were fitted to the forces in small, randomly shaken supercells, in r²SCAN and in PBEsol. HSE06 has no fit of its own. It takes r²SCAN's, with the third order multiplied by 1.02, the ratio of the two methods' cubic forces in one shaken supercell.", "The conductivity is the lattice's alone, with three-phonon, four-phonon and natural isotope scattering, and is a mean over directions unless one is named. Relaxation times were summed over a mesh of 29,791 wavevectors, except in the three lowest branches, which our own script summed over 6,000 distinct ones that crowd towards Γ. There the three- and four-phonon rates are interpolated, with the three-phonon ones near Γ calculated on meshes two and four times as fine. For longer waves than were calculated, both are taken to fall as the square of the frequency. What the full solution of the Boltzmann equation adds to the relaxation times' result was taken from a mesh of 9,261 wavevectors, and the tunnelling between branches was added."], "known_error": "This method missed our pass mark against measurements at 300 K. For 11 impurities that give few free carriers, r²SCAN's added thermal resistivity is typically off by a factor of 1.6, either way, where the mark was 1.5. The worst three are off by 2.5 to 3, and the conductivity itself typically by 22%. Of 21 pairs of their samples that differ clearly, 15 are in the right order. A twelfth impurity gave no result. It's much worse for dopants that give free carriers. For five in Si, 3C-SiC and GaN, the measured added resistivity is typically four times r²SCAN's, and can be far more, probably because the carriers' own scattering is left out. So these values aren't those of a crystal with that many free carriers. The change in the force constants is cut off beyond the nearest atoms, in every method alike. Against r²SCAN's own forces for a frozen sound wave, on ten dopants, that put the bonds' part of the scattering off by about 10% in the middle of the acoustic band, and by a typical factor of 1.5 (2.7 at worst) at the lowest frequencies tested, either way. Against published calculations of 12 defects, r²SCAN's added resistivity is within 40% for nine. For three shallow dopants it's about two to four times smaller than theirs, which we haven't explained."}, "results": {"r²SCAN": {"mean_conductivity_at_300_K_without_free_carriers_W_per_m_K": {"pure": 477, "1e17 per cm³": 473, "1e18 per cm³": 449, "1e19 per cm³": 355, "1e20 per cm³": 183, "1e21 per cm³": 53.6}, "defects_per_cm3_that_lower_it_by": {"a tenth": 2.1e+18, "half": 4.9e+19}, "with_1e20_defects_per_cm3": {"fall_at_300_K_percent": 62, "added_thermal_resistivity_at_300_K_m_K_per_kW": 3.4, "conductivity_at_300_K_with_part_of_the_scattering_W_per_m_K": {"the change of mass alone": 407, "the change of the bonds alone": 186}, "other_conductivities_W_per_m_K": {"at 200 K": {"pure": 921, "with_defects": 247}, "at 400 K": {"pure": 317, "with_defects": 147}, "at 600 K": {"pure": 190, "with_defects": 107}, "with boundaries that limit free paths to 20 nm, at 300 K": {"pure": 37.9, "with_defects": 29.0}, "with boundaries that limit free paths to 100 nm, at 300 K": {"pure": 115, "with_defects": 61.4}, "with boundaries that limit free paths to 1000 nm, at 300 K": {"pure": 282, "with_defects": 99.0}}, "below_which_half_of_the_heat_is_carried_by_relaxation_times_at_300_K": {"frequency_THz": {"pure": 5.7}, "free_path_nm": {"pure": 470}}, "mean_scattering_rates_of_phonons_at_300_K_per_ns": {"2 THz": {"by_the_defects": 0.94, "by_their_mass_alone": 0.011, "by_their_bonds_alone": 0.85, "in_the_pure_crystal": 1.9}, "3 THz": {"by_the_defects": 8.1, "by_their_mass_alone": 0.059, "by_their_bonds_alone": 6.0, "in_the_pure_crystal": 9.2}, "4 THz": {"by_the_defects": 120, "by_their_mass_alone": 0.22, "by_their_bonds_alone": 41, "in_the_pure_crystal": 8.1}, "6 THz": {"by_the_defects": 110, "by_their_mass_alone": 1.9, "by_their_bonds_alone": 250, "in_the_pure_crystal": 25}, "8 THz": {"by_the_defects": 120, "by_their_mass_alone": 14, "by_their_bonds_alone": 130, "in_the_pure_crystal": 28}, "12 THz": {"by_the_defects": 100, "by_their_mass_alone": 18, "by_their_bonds_alone": 94, "in_the_pure_crystal": 100}}}, "lowest_resonance": {"frequency_THz": 4.7}, "the_guest's_neighbours": [{"to": "4 C", "distance_Å": 2.34, "stretching_constant_eV_per_Å2": 6.1}], "Si's_neighbours_in_the_pure_crystal": [{"to": "4 C", "distance_Å": 1.89, "stretching_constant_eV_per_Å2": 10.0}], "principal_stiffnesses_against_moving_that_atom_alone_eV_per_Å2": {"K": [9.5, 9.5, 10.0], "Si in the pure crystal": [26.3, 26.3, 26.3]}}, "HSE06": {"mean_conductivity_at_300_K_without_free_carriers_W_per_m_K": {"pure": 517, "1e17 per cm³": 513, "1e18 per cm³": 484, "1e19 per cm³": 377, "1e20 per cm³": 188, "1e21 per cm³": 54.7}, "defects_per_cm3_that_lower_it_by": {"a tenth": 1.9e+18, "half": 4.4e+19}, "with_1e20_defects_per_cm3": {"fall_at_300_K_percent": 64, "added_thermal_resistivity_at_300_K_m_K_per_kW": 3.4, "conductivity_at_300_K_with_part_of_the_scattering_W_per_m_K": {"the change of mass alone": 438, "the change of the bonds alone": 192}, "other_conductivities_W_per_m_K": {"at 200 K": {"pure": 986, "with_defects": 252}, "at 400 K": {"pure": 344, "with_defects": 152}, "at 600 K": {"pure": 207, "with_defects": 112}, "with boundaries that limit free paths to 20 nm, at 300 K": {"pure": 39.1, "with_defects": 29.7}, "with boundaries that limit free paths to 100 nm, at 300 K": {"pure": 121, "with_defects": 63.4}, "with boundaries that limit free paths to 1000 nm, at 300 K": {"pure": 305, "with_defects": 103}}, "below_which_half_of_the_heat_is_carried_by_relaxation_times_at_300_K": {"frequency_THz": {"pure": 5.8}, "free_path_nm": {"pure": 510}}, "mean_scattering_rates_of_phonons_at_300_K_per_ns": {"2 THz": {"by_the_defects": 0.95, "by_their_mass_alone": 0.011, "by_their_bonds_alone": 0.86, "in_the_pure_crystal": 1.9}, "3 THz": {"by_the_defects": 8.3, "by_their_mass_alone": 0.06, "by_their_bonds_alone": 6.0, "in_the_pure_crystal": 8.5}, "4 THz": {"by_the_defects": 130, "by_their_mass_alone": 0.22, "by_their_bonds_alone": 42, "in_the_pure_crystal": 7.4}, "6 THz": {"by_the_defects": 100, "by_their_mass_alone": 1.9, "by_their_bonds_alone": 230, "in_the_pure_crystal": 22}, "8 THz": {"by_the_defects": 120, "by_their_mass_alone": 13, "by_their_bonds_alone": 130, "in_the_pure_crystal": 28}, "12 THz": {"by_the_defects": 100, "by_their_mass_alone": 18, "by_their_bonds_alone": 98, "in_the_pure_crystal": 91}}}, "lowest_resonance": {"frequency_THz": 4.7}, "the_guest's_neighbours": [{"to": "4 C", "distance_Å": 2.32, "stretching_constant_eV_per_Å2": 6.3}], "Si's_neighbours_in_the_pure_crystal": [{"to": "4 C", "distance_Å": 1.88, "stretching_constant_eV_per_Å2": 10.5}], "principal_stiffnesses_against_moving_that_atom_alone_eV_per_Å2": {"K": [9.4, 9.4, 9.8], "Si in the pure crystal": [27.0, 27.0, 27.0]}}, "PBEsol": {"no_result": "By the symmetry of its structure in PBEsol, some of the guest's principal stiffnesses should be equal, but they came out 17% apart. So the force constants that PBEsol takes from r²SCAN don't fit that structure, and no values are given."}}, "agreement": "At 300 K, 1e20 of these defects per cm³ lower the mean conductivity by 62% in r²SCAN and 64% in HSE06. So the methods agree closely on the added resistivity, whose largest value is 1.00 times the smallest. Beside that of the Si that it replaces, the guest's mean stiffness is 63% lower in r²SCAN and 65% lower in HSE06. In r²SCAN and HSE06 the change of the bonds alone scatters more than that of mass. The lowest resonance is at 4.7 THz in r²SCAN and 4.7 THz in HSE06.", "structure": {"host": {"cell_in_Å": {"r²SCAN": {"a": 4.354}, "HSE06": {"a": 4.344}, "PBEsol": {"a": 4.358}}, "sites_in_r²SCAN": [["Si", "4a", 0.0, 0.0, 0.0], ["C", "4c", 0.25, 0.25, 0.25]], "starting_structure": "a measured one from the Crystallography Open Database"}, "the_guest's_place_in_r²SCAN_as_fractions_of_the_cell": [0.998, 0.003, 0.997], "nearby_atoms_in_r²SCAN_in_Å_from_the_guest_with_x_along_a_and_y_in_the_plane_of_a_and_b": [["K", 0.0, 0.0, 0.0], ["C", -1.35, 1.34, -1.34], ["C", 1.36, 1.33, 1.36], ["C", -1.33, -1.36, 1.36], ["C", 1.36, -1.36, -1.33], ["Si", -2.23, -0.02, -2.23], ["Si", 0.01, 2.23, -2.23], ["Si", -2.23, 2.23, 0.02], ["Si", 2.25, 2.22, 0.01], ["Si", -2.23, -2.25, 0.01], ["Si", 0.01, -2.25, -2.22], ["Si", 2.25, -0.01, -2.22], ["Si", -2.23, -0.01, 2.25], ["Si", 0.01, 2.22, 2.25], ["Si", 2.25, -0.02, 2.25], ["Si", 0.02, -2.25, 2.25], ["Si", 2.25, -2.25, 0.02]]}, "notes": {"on all the methods": ["These values are for this defect alone, spread at random, with no clusters or precipitates. The higher concentrations may be far more than the crystal can dissolve.", "A charged defect comes with free carriers or with other defects that balance its charge, and their own scattering is left out, as is any heat that carriers conduct. For a shallow dopant, the free carriers can scatter more than the dopant does.", "The charge's pull on the ions is included only within the supercell. In 16 tests in r²SCAN, carrying it on to 11 Å by Coulomb's law typically raised the added resistivity by about 10% (from −4 to +21%), so it's probably a little low here, unless other charges screen that pull. The rates at the lowest frequencies typically rose by half, and at most nearly threefold, while some others fell. In 56 more tests it moved the lowest resonance by over 10% in about a tenth, and at most by a factor of two.", "Scattering by the defect's spin, or by its hopping between equivalent distortions, is left out.", "Spin–orbit coupling is left out.", "In r²SCAN, the added resistivity at 1e20 per cm³ changes by 6.1% without the finest mesh of wavevectors, by relaxation times.", "The pure crystal's own force constants and scattering rates were calculated once beforehand, in 93 core-hours, which the runs below leave out.", "VASP prints its BRMIX warning once in a charged cell's first, rough run, since that starts from neutral atoms' density. That one is harmless."]}, "run_times": ["r²SCAN relaxation in VASP, 2 runs (64 to 216 atoms): 435 to 1,207 s each on 32 vCPUs (AMD EPYC).", "r²SCAN relaxation in VASP (64 atoms): 71 s on 16 vCPUs (AMD EPYC).", "r²SCAN force constants in VASP (64 atoms): 945 s on 16 vCPUs (AMD EPYC).", "the change in the force constants, and the supercell's stability, 4 runs: 2 s each on 4 vCPUs (AMD EPYC).", "r²SCAN force constants in VASP, 6 runs (216 atoms): 1,920 to 4,136 s each on 32 vCPUs (AMD EPYC).", "the T-matrix, and the Boltzmann equation in phono3py, 3 runs: 292 to 481 s each on 16 vCPUs (AMD EPYC, Intel Xeon).", "the scattering's phase shifts, for any resonances, 3 runs: 58 to 82 s each on 16 vCPUs (AMD EPYC, Intel Xeon).", "HSE06 relaxation in VASP (64 atoms): 258 s on 16 vCPUs (Intel Xeon).", "HSE06 single point, with the orbitals' phases, in VASP (64 atoms): 202 s on 16 vCPUs (Intel Xeon).", "HSE06 force constants in VASP, 2 runs (64 atoms): 1,567 to 1,800 s each on 16 vCPUs (AMD EPYC, Intel Xeon).", "PBEsol relaxation in VASP, 2 runs (64 atoms): 110 to 189 s each on 16 vCPUs (AMD EPYC).", "PBEsol force constants in VASP (64 atoms): 1,158 s on 16 vCPUs (Intel Xeon)."]}